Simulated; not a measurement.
{"formula": "MgZn3", "space_group": "Pmmn", "property": "optical response and colour of a metal", "method": {"name": "r²SCAN", "program": "dft", "known_error": "In our tests on 21 metals, its reflectance near 633 nm missed the measured one by 4 percentage points in the median, but by 19 to 28 in copper, TiN and AuAl₂, and in an earlier test by 38 in VN."}, "notes": ["The spectrum is that of independent particles, without local fields or spin–orbit coupling. The free electrons' damping isn't calculated, but taken as 0.1 eV. The transitions between bands are smeared by 0.1 eV, and their lifetimes, which would smooth peaks and dips, are left out.", "A reflectance is a flat surface's at normal incidence, and the colour is that of its mirror reflection in daylight. They and ε are means over polarisations. The film is free-standing and has that mean ε, and the sunlight is AM1.5G. The sphere is far smaller than the wavelength, and a value for a range is a mean over photon energy. The dip is the lowest clear local minimum from 390 to 750 nm, and its place is only rough.", "The lowest plasmon is taken as the first energy at which ε₁ rises through zero with an ε₂ under 2, or under 5 if that zero is sharp. The strongest peak of energy loss can lie far higher. Over 8 eV ε₁ often grazes zero, so the plasmon can be many eV wide, and another zero could have counted. Its energy hasn't been tested against measurement."], "caution": "The crystal's structure or ground state is in some doubt; see the notes after the results.", "values": {"unscreened_plasma_energy_of_free_electrons_eV": 7.51, "least_unscreened_plasma_energy_over_polarisations_eV": 7.02, "polarisation_of_plasmon_and_onset": "none, as they are those of the mean ε", "lowest_plasmon_eV": 11.96, "interband_onset_eV": null, "reflectance_percent": {"450 nm": 79, "550 nm": 79, "633 nm": 76, "650 nm": 75}, "permittivity_at_633_nm": {"ε1": -25, "ε2": 40}, "dip_in_reflectance": {"wavelength_nm": 690, "reflectance_percent": 73}, "interband_ε2": {"0.5 eV": 71, "0.75 eV": 68, "1 eV": 42, "1.25 eV": 35, "1.5 eV": 37, "2 eV": 36, "3 eV": 11, "5 eV": 1.9}, "plasmonic_quality_−ε1/ε2_at_633_nm": 0.63, "colour_CIELAB": {"L*": 91, "a*": 1, "b*": -1, "C*": 1}, "sunlight_absorbed_by_an_opaque_piece_percent": 22, "daylight_through_a_10_nm_film_percent": 12, "width_of_hyperbolic_range_eV": 0.0, "absorption_of_a_small_sphere_in_water_um2_per_um3": {"400 to 700 nm": 7.1, "700 to 1350 nm": 2.7}, "mean_interband_ε2_from_800_to_2500_nm": 49}, "structure": {"origin_choice": 2, "cell": {"a": 4.217, "b": 5.405, "c": 5.655}, "sites": [["Mg", "2a", 0.25, 0.25, 0.0974], ["Zn", "2b", 0.25, 0.75, 0.2493], ["Zn", "4e", 0.25, 0.5048, 0.6485]], "relaxed_in": "r²SCAN", "starting_structure": "a calculated one from the Alexandria database"}, "ground_state": {"method": "r²SCAN", "program": "dft", "energy_above_hull_meV_per_atom": 54, "magnetic_order": "none"}, "notes_on_the_results": {"notes": ["The free electrons' plasma energy is 7.51 eV (7.7 along a, 7.0 along b and 7.8 along c). With the transitions between bands, the lowest plasmon lies at 11.96 eV, where the mean ε₁ rises through zero and ε₂, with the free electrons' part, is 0.52.", "The mean ε₂ of the transitions between bands is already over 1 at 0.3 eV, the lowest energy that is looked at, so no onset is given. A clear window, in which it stays under 1 just above the plasmon, is looked for only where the plasmon lies under 5 eV.", "At 633 nm, depending on the polarisation, it reflects 75% along a, 76% along b and 78% along c, a contrast of 3 points.", "The absorption of a small sphere of it in water has no strong, clear peak between 0.5 and 5 eV, but rises to 92 μm² per μm³ by 5 eV. The sphere's plasmon needs ε₁ near −3.5 and a small ε₂.", "The remaining notes are on the crystal's structure and ground state.", "Another structure of this formula, one from Alexandria in space group R-3m, lies 31 meV per atom below the crystal."]}, "run_times": {"this_property": ["r²SCAN single point with independent-particle optics (8 atoms, 480 k-points, 240-point k-mesh for the optics, 88 bands, k·p interpolation between the k-points): 1.7 min on 4 vCPUs (Intel Xeon)."]}}